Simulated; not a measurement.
{"material": "Mo(110) on MgO(001) (rock salt structure)", "family": "metal films on oxides and halides", "design": {"metal": "Mo(110)", "substrate": "MgO(001)"}, "interface": "Mo(110) on MgO(001) (rock salt structure)", "metal_structure": "bcc", "model": "A clean film on a clean face, at 0 K. It is strained to a common cell with at least six of its atoms to a layer, and never to a smaller one or a multiple of that, even where the two lattices match, so it usually meets the face at many different sites. The work of adhesion is the work to part them, or twice the metal's surface energy if that is less. The contact angle follows from it by the Young–Dupré equation.", "method": "r²SCAN+rVV10 with PAW at 450 eV, in the DFT code. The learned potential PET-MAD searched for the face's reconstruction and the film's placing, and DFT relaxed the lowest that it found, with the ceramic's lower half held and the film's outer layers rigid. There is no dipole correction. Each material's crystal and surface energy, and an insulator's band edges, were calculated once beforehand, and aren't among this design's timed runs.", "check_against_measurements": {"summary": "The work of adhesion was compared with published wetting, mostly read at second hand (Harding 1970, Ogino 1973, Li 1992, Gladkikh 2015, and others). Nearly all is of liquid drops, whose works were divided by 0.78, the median ratio of the liquids' measured tensions to the calculated surface energies. On 46 pairs, changes were 0.73 J/m² off, against 0.84 for predicting none, but changes of substrate alone were no better than predicting none, and Fe, Co and Ni on silica came out about 1 J/m² too low. So the least change is supported only for a change of metal. A single contact angle, fitted to all pairs, does better, at 0.60. Pairs that reacted in the laboratory were left out, though some are allowed here, such as Ti on MgO. The angle was not scored, and the height and the barrier are unchecked. Three pairs that were found later, on Y₂O₃ and BaTiO₃, were missed by 0.4 to 0.6 J/m², and leave those figures nearly as they are. Only 16 of the listed crystals were compared, so the rest are unchecked, as are films of Sb, Bi and compounds.", "properties": {"work of adhesion": {"bar": "missed, with an error in a change of 0.73 J/m² where at most 0.45 was allowed, and 73% of signs right where 80% were needed", "least_change_taken_as_resolved": "0.8 J/m²"}}, "failed": {"a work of adhesion's change between two substrates": "an error in a change of 0.68 J/m², against a bar of 0.45 and 0.60 for predicting no change"}}, "known_limit": "The work to part is the strained film's, while the metal's surface energy is the unstrained one. The contact angle, the cap on the work of adhesion and any interface energy therefore mix the two, and may be biased where the strain changes the film's area by over 5%, as it does in this cell. The size of that bias wasn't calculated.", "work_of_adhesion_J_per_m2": 0.99, "work_to_part_J_per_m2": 0.99, "work_to_part_before_sides_relax_J_per_m2": 1.44, "work_to_part_by_PET_MAD_J_per_m2": 0.72, "given_back_as_sides_relax_J_per_m2": {"film": 0.35, "ceramic": 0.1}, "contact_angle_degrees": 135, "metal_surface_energy_J_per_m2": 3.37, "ceramic_surface_energy_mean_of_both_faces_J_per_m2": 1.26, "first_layer_above_highest_ceramic_atom_angstrom": 2.6, "first_layer_to_nearest_ceramic_atom": {"Mo–O": {"least_angstrom": 2.36, "mean_angstrom": 2.89, "film_atoms": 8, "film_atoms_near_the_least": 4, "near_means_within_angstrom": 0.35}, "Mo–Mg": {"least_angstrom": 2.95, "mean_angstrom": 2.99, "film_atoms": 8, "film_atoms_near_the_least": 8, "near_means_within_angstrom": 0.35}}, "in_the_top_angstrom_of_a_cell_of_the_bare_face": "1 O and 1 Mg", "area_angstrom2": 52.8, "film_principal_strains": [0.0009, -0.0563], "angle_as_laid_between_film_shortest_in_plane_bond_and_face_shortest_repeat_degrees": 8.1, "k_mesh": [6, 2, 1], "electron_barrier_with_HSE06_edges_eV": 2.9, "ceramic_HSE06_gap_on_its_mesh_eV": 6.61, "barrier_range_over_the_middle_atoms_eV": 0.42, "barrier_definition": "The bulk's HSE06 conduction edge, lined up on the electrostatic potential at the slab's middle atoms, less the slab's r²SCAN+rVV10 Fermi level. The range is the span of those atoms' line-ups. That span is between single sites of a thin, relaxed slab, and isn't the mean's error. In 173 test designs the innermost atoms alone moved the mean by at most about 0.25 eV.", "bulk_HSE06_and_r2SCAN_edges_seconds_on_16_CPUs": 3, "structure_relaxed_by_PET_MAD": {"cell_angstrom": [[2.966, 2.966, 0.0], [-8.899, 8.899, 0.0], [0.0, 0.0, 26.824]], "elements": ["O", "O", "O", "O", "O", "O", "Mg", "Mg", "Mg", "Mg", "Mg", "Mg", "O", "O", "O", "O", "O", "O", "Mg", "Mg", "Mg", "Mg", "Mg", "Mg", "O", "O", "O", "O", "O", "O", "Mg", "Mg", "Mg", "Mg", "Mg", "Mg", "O", "O", "O", "O", "O", "O", "Mg", "Mg", "Mg", "Mg", "Mg", "Mg", "Mo", "Mo", "Mo", "Mo", "Mo", "Mo", "Mo", "Mo", "Mo", "Mo", "Mo", "Mo", "Mo", "Mo", "Mo", "Mo", "Mo", "Mo", "Mo", "Mo", "Mo", "Mo", "Mo", "Mo", "Mo", "Mo", "Mo", "Mo", "Mo", "Mo", "Mo", "Mo"], "positions_angstrom": [[-4.45, 7.416, 5.5], [-4.45, 10.383, 5.5], [-1.483, 4.45, 5.5], [-1.483, 7.416, 5.5], [1.483, 1.483, 5.5], [1.483, 4.45, 5.5], [-2.966, 8.899, 5.54], [-5.933, 8.899, 5.54], [0.0, 5.933, 5.54], [-2.966, 5.933, 5.54], [2.966, 2.966, 5.54], [0.0, 2.966, 5.54], [-5.933, 5.933, 7.622], [-5.933, 8.899, 7.622], [-2.966, 2.966, 7.622], [-2.966, 5.933, 7.622], [0.0, 0.0, 7.622], [0.0, 2.966, 7.622], [-4.45, 7.416, 7.622], [-4.45, 10.383, 7.622], [-1.483, 4.45, 7.622], [-1.483, 7.416, 7.622], [1.483, 1.483, 7.622], [1.483, 4.45, 7.622], [-4.437, 7.406, 9.739], [-4.422, 10.357, 9.737], [-1.506, 4.475, 9.737], [-1.49, 7.425, 9.739], [1.5, 1.468, 9.727], [1.468, 4.466, 9.726], [-5.93, 5.931, 9.709], [-5.929, 8.897, 9.728], [-2.967, 2.969, 9.725], [-2.965, 5.934, 9.71], [0.003, -0.002, 9.73], [0.001, 2.966, 9.729], [-2.937, 8.877, 11.874], [-5.872, 8.843, 11.874], [-0.048, 5.986, 11.877], [-2.979, 5.952, 11.872], [2.996, 2.939, 11.765], [-0.024, 2.993, 11.767], [-4.425, 7.397, 11.853], [-7.391, 7.394, 11.867], [-1.5, 4.47, 11.867], [-4.46, 4.466, 11.853], [1.488, 1.48, 11.875], [-1.486, 1.489, 11.868], [-3.078, 6.057, 14.22], [-2.826, 8.768, 14.221], [-5.504, 8.485, 14.335], [-5.098, 11.045, 14.659], [-7.618, 10.602, 14.856], [-7.164, 13.114, 14.847], [-9.691, 12.672, 14.647], [-0.396, 6.34, 14.333], [-2.051, 5.03, 16.689], [-1.658, 7.603, 16.59], [-4.231, 7.21, 16.589], [-3.838, 9.784, 16.689], [-6.424, 9.404, 16.85], [-6.077, 12.025, 16.956], [-8.713, 11.695, 16.954], [-8.365, 14.312, 16.845], [-3.129, 6.105, 19.102], [-2.758, 8.701, 19.102], [-5.354, 8.33, 19.102], [-4.983, 10.926, 19.102], [-7.578, 10.555, 19.102], [-7.208, 13.151, 19.102], [-9.803, 12.78, 19.102], [-0.533, 6.476, 19.102], [-2.016, 4.993, 21.324], [-1.646, 7.589, 21.324], [-4.241, 7.218, 21.324], [-3.87, 9.813, 21.324], [-6.466, 9.443, 21.324], [-6.095, 12.038, 21.324], [-8.691, 11.668, 21.324], [-8.32, 14.263, 21.324]]}, "structure_relaxed_by_DFT": {"cell_angstrom": [[2.966, 2.966, 0.0], [-8.899, 8.899, 0.0], [0.0, 0.0, 26.824]], "elements": ["O", "O", "O", "O", "O", "O", "Mg", "Mg", "Mg", "Mg", "Mg", "Mg", "O", "O", "O", "O", "O", "O", "Mg", "Mg", "Mg", "Mg", "Mg", "Mg", "O", "O", "O", "O", "O", "O", "Mg", "Mg", "Mg", "Mg", "Mg", "Mg", "O", "O", "O", "O", "O", "O", "Mg", "Mg", "Mg", "Mg", "Mg", "Mg", "Mo", "Mo", "Mo", "Mo", "Mo", "Mo", "Mo", "Mo", "Mo", "Mo", "Mo", "Mo", "Mo", "Mo", "Mo", "Mo", "Mo", "Mo", "Mo", "Mo", "Mo", "Mo", "Mo", "Mo", "Mo", "Mo", "Mo", "Mo", "Mo", "Mo", "Mo", "Mo"], "positions_angstrom": [[-4.45, 7.416, 5.5], [-4.45, 10.383, 5.5], [-1.483, 4.45, 5.5], [-1.483, 7.416, 5.5], [1.483, 1.483, 5.5], [1.483, 4.45, 5.5], [-2.966, 8.899, 5.54], [-5.933, 8.899, 5.54], [0.0, 5.933, 5.54], [-2.966, 5.933, 5.54], [2.966, 2.966, 5.54], [0.0, 2.966, 5.54], [-5.933, 5.933, 7.622], [-5.933, 8.899, 7.622], [-2.966, 2.966, 7.622], [-2.966, 5.933, 7.622], [0.0, 0.0, 7.622], [0.0, 2.966, 7.622], [-4.45, 7.416, 7.622], [-4.45, 10.383, 7.622], [-1.483, 4.45, 7.622], [-1.483, 7.416, 7.622], [1.483, 1.483, 7.622], [1.483, 4.45, 7.622], [-4.434, 7.401, 9.744], [-4.418, 10.352, 9.73], [-1.513, 4.48, 9.73], [-1.496, 7.43, 9.744], [1.499, 1.468, 9.71], [1.467, 4.467, 9.711], [-5.93, 5.931, 9.709], [-5.928, 8.895, 9.723], [-2.971, 2.972, 9.722], [-2.968, 5.935, 9.708], [0.003, -0.002, 9.712], [-0.002, 2.969, 9.713], [-2.936, 8.872, 11.916], [-5.87, 8.838, 11.855], [-0.06, 5.995, 11.863], [-2.99, 5.959, 11.916], [2.997, 2.937, 11.742], [-0.034, 3.0, 11.746], [-4.437, 7.406, 11.832], [-7.404, 7.405, 11.831], [-1.494, 4.462, 11.831], [-4.458, 4.46, 11.832], [1.486, 1.481, 11.826], [-1.486, 1.486, 11.825], [-3.086, 6.061, 14.268], [-2.82, 8.76, 14.271], [-5.482, 8.459, 14.403], [-5.088, 11.032, 14.628], [-7.62, 10.599, 14.764], [-7.166, 13.112, 14.758], [-9.703, 12.681, 14.614], [-0.417, 6.359, 14.391], [-2.046, 5.023, 16.694], [-1.658, 7.602, 16.62], [-4.237, 7.214, 16.622], [-3.85, 9.794, 16.7], [-6.439, 9.417, 16.808], [-6.086, 12.03, 16.881], [-8.712, 11.69, 16.877], [-8.357, 14.301, 16.8], [-3.133, 6.111, 19.05], [-2.762, 8.707, 19.05], [-5.358, 8.336, 19.05], [-4.987, 10.931, 19.05], [-7.583, 10.561, 19.05], [-7.212, 13.156, 19.05], [-9.808, 12.786, 19.05], [-0.537, 6.482, 19.05], [-2.021, 4.998, 21.273], [-1.65, 7.594, 21.273], [-4.246, 7.223, 21.273], [-3.875, 9.819, 21.273], [-6.47, 9.448, 21.273], [-6.1, 12.044, 21.273], [-8.695, 11.673, 21.273], [-8.324, 14.269, 21.273]]}, "run_times": ["search of a film's placings with PET-MAD (80 atoms): 52 s on 16 vCPUs (AMD EPYC).", "r²SCAN+rVV10 relaxation of a slab, 5 runs (32 to 80 atoms): 23 to 422 s each on 16 vCPUs (AMD EPYC, Intel Xeon).", "r²SCAN+rVV10 levels of a slab (80 atoms): 56 s on 16 vCPUs (Intel Xeon)."]}